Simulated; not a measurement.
{"formula": "CrRh12Pt3", "space_group": "P4/mmm", "property": "band gap", "method": {"name": "HSE06, without phonons or spin–orbit coupling", "program": "dft", "known_error": "In our tests HSE06 closed several narrow gaps, of up to 0.3 eV, and an optical one of 0.75 eV. A zero can also be false where the real crystal has a lower symmetry."}, "notes": ["The remaining notes are on the crystal's structure and ground state.", "r²SCAN puts the magnetic metals Cr, Fe and Co too low in energy beside many of their compounds, so one that has been made can seem unstable, most of all where that element is among its competing phases.", "r²SCAN can give a metal moments that are too large, or that the real one lacks, and can choose the wrong order."], "caution": "Some of these results are doubtful; see the notes after them.", "structure": {"cell": {"a": 3.82, "c": 15.314}, "sites": [["Cr", "1a", 0, 0, 0], ["Rh", "1c", 0.5, 0.5, 0], ["Rh", "1d", 0.5, 0.5, 0.5], ["Rh", "2h", 0.5, 0.5, 0.2476], ["Rh", "4i", 0, 0.5, 0.1211], ["Rh", "4i", 0, 0.5, 0.3745], ["Pt", "1b", 0, 0, 0.5], ["Pt", "2g", 0, 0, 0.2498]], "relaxed_in": "r²SCAN", "starting_structure": "a calculated one from the Alexandria database"}, "values": {"band_gap_eV": 0.0}, "ground_state": {"method": "r²SCAN", "program": "dft", "energy_above_hull_meV_per_atom": 27, "band_gap_eV": 0.0, "band_gap_with_spin_orbit_eV": 0.0, "magnetic_order": "ferrimagnetic"}, "notes_on_the_results": {"notes": ["Neither spin has a gap at the Fermi level in HSE06.", "The moments change markedly in HSE06: one on Rh is 1.40 μB, against 0.02 μB in r²SCAN.", "In a metal a hybrid usually overstates the moments of d electrons, so the larger moment needn't be the right one."]}, "run_times": {"this_property": ["HSE06 single point with band energies (16 atoms, 98 k-points, bands at 11 k-points, spin-polarised): 16 min on 16 vCPUs (AMD EPYC).", "HSE06 single point (16 atoms, 98 k-points, spin-polarised): 3.2 min on 16 vCPUs (Intel Xeon).", "Together these used 5.2 vCPU-hours."]}}